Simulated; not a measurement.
{"formula": "ZnGa2S4", "space_group": "I-4", "property": "relaxed structure and ground state", "method": {"name": "RPBE", "program": "dft", "in_general": "The crystal is relaxed with density functional theory in a plane-wave PAW code, using RPBE, a GGA functional, with spin. DFT starts from a learned potential's guess (PET-MAD or PET-OMat) where that lies near the starting structure, and from the starting structure too where the guess goes far. A few collinear magnetic orders are tried wherever a moment survives, and the relaxation keeps the starting symmetry unless such an order lowers it. All this is at 0 K, for perfectly ordered crystals, without zero-point energy, spin–orbit coupling, a Hubbard U or long-range dispersion forces."}, "values": {"volume_Å3_per_atom": 22.71, "density_g_per_cm3": 3.48, "formation_energy_eV_per_atom": -0.698, "band_gap_eV": 2.2, "least_direct_gap_eV": 2.2, "magnetic_order": "none"}, "structure": {"cell": {"a": 5.466, "c": 10.641}, "sites": [["Zn", "2a", 0, 0, 0], ["Ga", "2b", 0, 0, 0.5], ["Ga", "2c", 0, 0.5, 0.25], ["S", "8g", 0.2449, 0.2452, 0.6284]], "relaxed_in": "RPBE", "starting_structure": "a calculated one from the Materials Project", "before_relaxation": {"space_group": "I-4", "cell": {"a": 5.309, "c": 10.415}, "sites": [["Zn", "2a", 0, 0, 0], ["Ga", "2b", 0, 0, 0.5], ["Ga", "2c", 0, 0.5, 0.25], ["S", "8g", 0.2409, 0.2506, 0.6301]]}}, "notes_on_the_results": {"notes": ["Relaxed ZnGa₂S₄: space group I-4, 7 atoms in the primitive cell, 22.71 Å³ per atom, 3.48 g/cm³", "Neighbours: Zn has 4 S at 2.40 Å [ZnS₄ tetrahedron]. Ga1 has 4 S at 2.34 Å [GaS₄ tetrahedron]. Ga2 has 4 S at 2.33 Å [GaS₄ tetrahedron]. S has 2 Ga at 2.33 and 2.34 Å and 1 Zn at 2.40 Å. The shortest Zn–Ga distance is 3.81 Å and Ga–Ga 3.81 Å.", "Formation energy: −0.698 eV per atom, from hcp Zn (space group P6_3/mmc), α-Ga (space group Cmce) and orthorhombic S₈ (space group Fddd).", "Magnetism: no moments survive from a start with parallel spins.", "Band gap (RPBE): 2.20 eV, direct, at Γ."]}, "run_times": {"this_calculation": ["RPBE single point, 2 runs (7 atoms): 4 s (75 k-points, spin-polarised) and 6 s (245 k-points) on 4 vCPUs (AMD EPYC).", "RPBE relaxation (7 atoms, 75 k-points, 6 steps): 5 s on 4 vCPUs (AMD EPYC).", "RPBE single point with band energies, 2 runs (7 atoms, 75 k-points): 4 s (bands at 18 k-points) and 8 s (bands at 80 k-points) on 4 vCPUs (AMD EPYC).", "Together these used 1.8 vCPU-minutes."]}}